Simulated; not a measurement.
{"formula": "Mg16PdAl12", "space_group": "R3m", "property": "electric field gradients and quadrupole couplings", "method": {"name": "r²SCAN", "program": "our DFT code", "known_error": "In our tests on 74 crystals, 83 quadrupole couplings of various elements lay typically 10% from the measured ones, and within 25% four times in five, though small ones can be far off."}, "notes": ["The gradients are for atoms at rest. Vzz is the tensor's principal value of largest size. A coupling is the size of eQVzz/h, for the isotope's tabulated quadrupole moment Q (Stone, IAEA, INDC(NDS)-0833, 2021). A site's number counts its element's sites in the structure's order.", "The gradient at Pd is what is left of large parts that cancel. In our repeats of gradients over 0.3 × 10²¹ V/m² that passed our other checks, our DFT code's and VASP's sizes differed by over a quarter at 3 of 36 sites of Pd and 12 of 55 of Pt."], "caution": "Some of these results are doubtful; see the notes after them.", "structure": {"cell": {"a": 14.556, "c": 9.165}, "sites": [["Mg", "3a", 0, 0, 0], ["Mg", "9b", 0.0923, 0.9077, 0.4955], ["Mg", "9b", 0.1174, 0.8826, 0.8937], ["Mg", "9b", 0.1985, 0.8015, 0.1275], ["Mg", "18c", 0.0412, 0.359, 0.3725], ["Pd", "3a", 0, 0, 0.2843], ["Al", "9b", 0.2059, 0.7941, 0.616], ["Al", "9b", 0.2702, 0.7298, 0.3861], ["Al", "18c", 0.0001, 0.1822, 0.1925]], "relaxed_in": "r²SCAN", "starting_structure": "a calculated one from the Alexandria database"}, "values": {"sites": {"Mg1": {"Vzz_1e21_V_per_m2": -1.27, "asymmetry": 0.0, "isotope": "25Mg", "quadrupole_coupling_size_MHz": 6.12, "highest_NQR_line_MHz": 1.84}, "Mg2": {"Vzz_1e21_V_per_m2": 0.15, "asymmetry": 0.34, "isotope": "25Mg", "quadrupole_coupling_size_MHz": 0.736, "highest_NQR_line_MHz": 0.216}, "Mg3": {"Vzz_1e21_V_per_m2": 0.14, "asymmetry": 0.77, "isotope": "25Mg", "quadrupole_coupling_size_MHz": 0.694, "highest_NQR_line_MHz": 0.191}, "Mg4": {"Vzz_1e21_V_per_m2": 0.6, "asymmetry": 0.08, "isotope": "25Mg", "quadrupole_coupling_size_MHz": 2.88, "highest_NQR_line_MHz": 0.862}, "Mg5": {"Vzz_1e21_V_per_m2": -0.57, "asymmetry": 0.37, "isotope": "25Mg", "quadrupole_coupling_size_MHz": 2.73, "highest_NQR_line_MHz": 0.799}, "Pd": {"Vzz_1e21_V_per_m2": 1.87, "asymmetry": 0.0, "isotope": "105Pd", "quadrupole_coupling_size_MHz": 29.8, "highest_NQR_line_MHz": 8.93}, "Al1": {"Vzz_1e21_V_per_m2": 0.16, "asymmetry": 0.78, "Vzz_axis": "at right angles to c", "isotope": "27Al", "quadrupole_coupling_size_MHz": 0.561, "highest_NQR_line_MHz": 0.154}, "Al2": {"Vzz_1e21_V_per_m2": -0.43, "asymmetry": 0.01, "Vzz_axis": "at 21° to its shortest bond (to Al)", "isotope": "27Al", "quadrupole_coupling_size_MHz": 1.52, "highest_NQR_line_MHz": 0.455}, "Al3": {"Vzz_1e21_V_per_m2": 0.48, "asymmetry": 0.66, "Vzz_axis": "at 88° to its shortest bond (to Al)", "isotope": "27Al", "quadrupole_coupling_size_MHz": 1.7, "highest_NQR_line_MHz": 0.476}}}, "ground_state": {"method": "r²SCAN", "program": "our DFT code", "energy_above_hull_meV_per_atom": 37, "magnetic_order": "none"}, "notes_on_the_results": {"notes": ["At Al1, a coarser mesh of k-points changes the gradient by 13%.", "At Al3, a coarser mesh of k-points changes the gradient by 8%.", "By Löwdin's projections, Al1's p orbital along the axis of Vzz holds 1.08 electrons, and the two across it 0.99 each on average; Al2's p orbital along the axis of Vzz holds 1.02 electrons, and the two across it 1.03 each on average; Al3's p orbital along the axis of Vzz holds 1.05 electrons, and the two across it 0.99 each on average. These counts move charge from anions to cations, so they compare only between sites with like neighbours, and to about 0.03 electron. In our tests an imbalance of under 0.2 electron followed the gradient poorly.", "At Mg1, Mg2, Mg3, Mg4, Mg5 and Pd, a coarser mesh of k-points may change the gradient by up to a quarter, or by 0.04 × 10²¹ V/m² where it is small.", "The remaining notes are on the crystal's structure and ground state.", "Another structure of this formula, one from the Materials Project in space group Cm, lies 16 meV per atom below the crystal."]}, "run_times": {"this_property": ["Our DFT code, r²SCAN single point with electric field gradients, 2 runs (29 atoms): 17 s (5×5×5 k-mesh) and 32 s (6×6×6 k-mesh) on 16 vCPUs (Intel Xeon).", "Our DFT code, r²SCAN single point (29 atoms, 6×6×6 k-mesh): 39 s on 16 vCPUs (Intel Xeon).", "Together these used 23 vCPU-minutes."]}}